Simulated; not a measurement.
{"formula": "Bi3O4F", "space_group": "C2", "property": "Bader charges", "method": {"name": "r²SCAN, with Bader's analysis of the density", "program": "our DFT code", "known_error": "In our tests on over 100 crystals, our DFT code's and VASP's mean charges of an element differed by 0.01 e in the median, and by about 0.3 e at most, in perchlorates, where our DFT code's match a calculation with all the electrons."}, "notes": ["Sites are numbered by element in the order of the structure's list, and are given only where an element's atoms differ by 0.05 e or more.", "A Bader charge is not an oxidation state: in a salt it's usually smaller, and in an alloy it also counts how the atoms share the space.", "Our own script averages the atoms' charges, and gives any maximum of the density on a bond between two like atoms of a non-metal or metalloid to those atoms.", "The values leave out spin–orbit coupling.", "The remaining notes are on the crystal's structure and ground state.", "With spin–orbit coupling a gap in r²SCAN is usually too narrow, so it needn't be nearer the real one than the gap without."], "caution": "The crystal's structure or ground state is in some doubt; see the notes after the results.", "values": {"mean_charges_e": {"Bi": 1.93, "O": -1.24, "F": -0.85}, "charges_of_unlike_sites_e": {"Bi1": 2.03, "Bi2": 2.02, "Bi3": 1.89, "Bi4": 1.88}, "mean_basin_volumes_Å3": {"Bi": 21.1, "O": 15.0, "F": 17.6}}, "structure": {"cell": {"a": 17.62, "b": 5.654, "c": 5.755, "beta": 100.12}, "sites": [["Bi", "2a", 0, 0, 0], ["Bi", "2b", 0, 0.4157, 0.5], ["Bi", "4c", 0.1565, 0.9196, 0.5368], ["Bi", "4c", 0.1569, 0.5017, 0.0297], ["O", "4c", 0.0689, 0.1409, 0.3618], ["O", "4c", 0.0705, 0.278, 0.8612], ["O", "4c", 0.0999, 0.7582, 0.7998], ["O", "4c", 0.1035, 0.6661, 0.2984], ["F", "4c", 0.248, 0.5203, 0.7403]], "relaxed_in": "r²SCAN", "starting_structure": "a calculated one from the Alexandria database"}, "ground_state": {"method": "r²SCAN", "program": "our DFT code", "energy_above_hull_meV_per_atom": 31, "magnetic_order": "none"}, "notes_on_the_results": {"notes": ["The remaining notes are on the crystal's structure and ground state.", "Another structure of this formula, one from the Materials Project in space group P2/c, lies 17 meV per atom below the crystal.", "Without spin–orbit coupling, a wide gap in r²SCAN of an oxide of Bi is typically within about 10% of the measured edge of absorption."]}, "run_times": {"this_property": ["Our DFT code, r²SCAN single point with Bader charges (16 atoms, 147 k-points): 15 s on 16 vCPUs (AMD EPYC)."]}}